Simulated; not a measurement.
{"formula": "CaMgNi", "space_group": "P-62m", "property": "relaxed structure and formation energy", "method": {"name": "r²SCAN", "program": "dft", "known_error": "On alloys and other crystals with few anions or none in our tests, it missed measured formation enthalpies by 0.05 eV per atom and volumes by 1.5% on average. Its competing phases and elements may have used any of our builds. Put on one zero, their energies agreed within 0.13 meV per atom in nine of ten, but about one magnetic run in fifty ended in another state."}, "notes": ["A learned potential took the relaxation's first steps, and DFT finished it. No distortion of lower symmetry was looked for, except any that an order of spins or orbitals brings, so the crystal may be unstable against one.", "The hull is built from a list of measured and predicted phases of these elements, in the same method. Most of those were relaxed by a learned potential and then loosely by DFT, which in a few left the potential's cell as it was.", "In our tests the cohesive energies of 22 transition metals missed by 0.4 eV per atom on average, and a compound carries its elements' errors in proportion.", "The states at the Fermi level are averaged over about 0.1 eV.", "A label such as Ni1 counts that element's sites, in the structure's order.", "The formation energy is relative to fcc Ca, hcp Mg and ferromagnetic fcc Ni."], "structure": {"cell": {"a": 7.245, "c": 4.139}, "sites": [["Ca", "3f", 0.4137, 0, 0], ["Mg", "3g", 0.7577, 0, 0.5], ["Ni", "1a", 0, 0, 0], ["Ni", "2d", "1/3", "2/3", 0.5]], "relaxed_in": "r²SCAN", "before_relaxation": {"source": "a calculated one from the Alexandria database", "space_group": "P-62m", "cell": {"a": 7.294, "c": 4.142}, "sites": [["Ca", "3f", 0.4135, 0, 0], ["Mg", "3g", 0.7563, 0, 0.5], ["Ni", "1a", 0, 0, 0], ["Ni", "2d", "1/3", "2/3", 0.5]]}}, "values": {"formation_energy_eV_per_atom": -0.055, "energy_above_hull_meV_per_atom": 77, "cohesive_energy_eV_per_atom": 2.87, "band_gap_eV": 0.0, "states_at_fermi_level_per_eV_per_atom": 0.42, "unenhanced_sommerfeld_coefficient_mJ_per_K2_per_mol_of_atoms": 0.98, "density_g_per_cm3": 3.26, "volume_Å3_per_atom": 20.9, "magnetic_order": "none", "dimensions_of_bonding": 3, "is_polar": false, "nearest_neighbours_Å": {"Mg–Ni": 2.71, "Ca–Ni": 3.0}, "neighbours": {"Ca": "5 Ni (1 at 3.00 and 4 at 3.01 Å) and 6 Mg (2 at 3.24 and 4 at 3.33 Å)", "Mg": "4 Ni (2 at 2.71 and 2 at 2.80 Å), 2 Mg at 3.04 Å and 6 Ca (2 at 3.24 and 4 at 3.33 Å)", "Ni1": "6 Mg at 2.71 Å and 3 Ca at 3.00 Å", "Ni2": "3 Mg at 2.80 Å and 6 Ca at 3.01 Å"}, "shortest_distances_of_other_pairs_Å": {"Ca–Ca": 3.78}, "lowest_mixture_of_other_formulas": [{"formula": "CaMg2", "space_group": "P6_3/mmc", "share_of_atoms": 0.4, "formation_energy_eV_per_atom": -0.131, "structure_is_from": "the Materials Project"}, {"formula": "CaNi", "space_group": "R-3m", "share_of_atoms": 0.4, "formation_energy_eV_per_atom": -0.114, "structure_is_from": "Alexandria"}, {"formula": "MgNi2", "space_group": "P6_3/mmc", "share_of_atoms": 0.2, "formation_energy_eV_per_atom": -0.167, "structure_is_from": "the Materials Project"}], "energy_above_that_mixture_meV_per_atom": 77}, "notes_on_the_results": {"notes": ["Another structure of this formula, one built by analogy with a form of CaMgPd, in space group Pnma, lies 9 meV per atom below the crystal. That structure has a formation energy of −0.064 eV per atom and 20.9 Å³ per atom, and is listed with 12 atoms in its primitive cell. On its own mesh of k-points, that structure's gap is zero in r²SCAN.", "No lower state came from starting with parallel or opposed spins."]}, "run_times": {"relaxation_and_ground_state": ["The learned potential PET-OMat, first guess at the structure, which DFT may not use (9 atoms): 10 s on 4 vCPUs (Intel Xeon).", "r²SCAN single point, 10 runs (9 atoms): from 8 s (250 k-points, light settings) to 33 s (588 k-points) on 4 vCPUs, summing to 2.9 min.", "r²SCAN single point, 3 runs (18 atoms, spin-polarised, light settings): from 9 s (5×5×5 k-mesh) to 20 s (162 k-points) on 16 vCPUs (AMD EPYC), summing to 39 s.", "r²SCAN relaxation (9 atoms, 225 k-points, 5 steps): 18 s on 4 vCPUs (AMD EPYC).", "r²SCAN relaxation (9 atoms, 588 k-points, 5 steps): 16 s on 16 vCPUs (AMD EPYC).", "r²SCAN single point with band energies (9 atoms, 360 k-points, bands at 120 k-points): 12 s on 16 vCPUs (AMD EPYC).", "Together these used 31 vCPU-minutes."]}}